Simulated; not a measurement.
{"material": "amorphous SiO₂/largely crystalline HfO₂ with an oxide layer of 75% Gd and 25% Sr", "family": "dipole layers between amorphous silica and largely crystalline hafnia", "design": {"dopant": "Sr", "codopant": "Gd", "share": 75}, "added_cations_1e14_per_cm2": {"Gd": 5.44, "Sr": 1.81}, "method": "Learned potentials made this structure. NEP89 quenched the two films, and PET-MAD relaxed them, and then, with every mass set to 25 u, melted the middle of the stack at 5000 K, held it at 3200 K for 4.5 ps, cooled it to 1400 K in 9 ps and then to 100 K, and relaxed it. r²SCAN in VASP at 420 eV (PAW, Γ point, dipole correction) then relaxed it for up to 12 steps, towards 0.12 eV/Å. Atoms tagged 0 stayed where the potentials put them, and those tagged 2 moved as one body. A threshold shift is the vacuum step of a blank, which is the same stack with a layer of HfO₂, less this stack's. The learned potential is poor for open 4f shells, so it melted Y in place of Gd, and only the DFT relaxation tells the two apart. There Gd is trivalent, with its 4f electrons held in the core, so their levels are left out of the gap. Our DFT code has no PAW file of Eu, Gd or Yb with 4f in the core, so VASP calculated these cells. The undoped ones are our DFT code's.", "check_against_measurements": "This method missed its check: for six elements, differences between mean shifts were 0.32 V off, where 0.25 was allowed and predicting no change gives 0.44. That supports a large change's direction, and not its size. The other quantities are unchecked. Measured with Gd alone, in other stacks: about −0.35 V from a cap of unknown dose, though +0.11 V without the gate's silicon overlayer (Caraveo-Frescas et al., Applied Physics Letters, 2012). Measured with Sr alone, in other stacks: the most negative of five caps of unknown dose (Kirsch et al., Applied Physics Letters, 2008), whose shifts were 0.25 to 0.6 V in size (Sivasubramani et al., VLSI Symposium 2007).", "limits": "There is no silicon channel, gate metal or fixed charge, and the layer was put at the interface by hand. The potentials have no explicit long-range electrostatics. PET-MAD's energies favour large dipoles more than r²SCAN's do, so it probably exaggerates differences between layers. The slab's free faces can set its gap. The melt's height is fixed by an assumed volume for each oxide, which the added thickness mostly repeats.", "note": "This is one small glass. Its step scatters from glass to glass by 0.6 to 1.2 V, depending on the layer, so only the mean of many is a prediction. A state's shares are of its weight inside VASP's PAW spheres, and another division would give other shares.", "zero_of_the_shifts": "The blank only adds HfO₂ to HfO₂, which should shift nothing, yet its vacuum step lies 0.26 ± 0.05 V from that of the stack with no layer, for an unknown cause. So the zero of these shifts is unsure by about that much, and those from the blank were mostly more negative than the measured ones.", "threshold_shift_of_all_cells_V": {"mean": -0.618, "standard_error": 0.074, "cells": 128, "mean_from_the_stack_with_no_layer": -0.353}, "r2SCAN": {"vacuum_step_hafnia_less_silica_eV": -1.562, "slab_gap_eV": 3.672, "highest_filled_state_shares": {"O": 0.96, "Si": 0.01, "Hf": 0.01, "Gd": 0.02, "Sr": 0.0}, "lowest_empty_state_shares": {"O": 0.11, "Si": 0.0, "Hf": 0.89, "Gd": 0.0, "Sr": 0.0}, "threshold_shift_V": 1.108, "largest_force_left_eV_per_angstrom": 0.066, "dopants": {"Gd": {"effective_coordination_number": 5.7, "oxygen_bond_angstrom": 2.309, "share_of_its_oxygens_on_Si": 0.45, "share_of_its_oxygens_on_Hf": 0.59}, "Sr": {"effective_coordination_number": 5.95, "oxygen_bond_angstrom": 2.564, "share_of_its_oxygens_on_Si": 0.42, "share_of_its_oxygens_on_Hf": 0.5}}, "Si_O_Si_bridges": 44, "oxygens_on_one_Si": 9, "O_O_bonds": 0}, "structure_from_the_learned_potentials": {"cell_angstrom": [10.5, 10.5, 30.0], "elements": "O O Si Si Si O O O Si O O Si O O Si O Si O Si Si O O O O O Si O Si O O O O Si O Si Si O O Si O O O O Si O O O O O O Si O O Si O O O O O O Si O Si O Si Si O O O Si Si O O O O O O O Hf O O Hf O Hf O Hf Hf O Hf O Hf Hf O O Hf O O O Hf O O O O O O Hf O O Hf O O Hf O O Hf O Hf O Hf O Hf Hf Hf O Hf O Hf O O O Hf O O O O O O O O O Hf O O Hf O Gd O O O Gd Sr O O O O Gd Sr Gd O O Gd O Gd", "tags": "1110001110011001101110100001111000000010001001111010111100111110101110002211112111212211122112112221222112211121111121111221221112121211221111121111111111111111111", "positions_angstrom": [[5.592, 9.051, 10.956], [9.432, 0.584, 11.096], [0.266, 5.868, 12.117], [5.177, 0.056, 7.171], [10.236, 8.836, 7.557], [8.065, 0.122, 8.87], [2.192, 3.233, 13.142], [1.694, 9.58, 10.41], [7.484, 2.571, 13.988], [1.141, 4.42, 7.951], [4.697, 5.555, 5.991], [1.252, 2.964, 11.876], [10.06, 4.696, 16.379], [2.021, 5.082, 5.586], [1.091, 3.98, 6.384], [1.096, 7.355, 11.966], [5.038, 7.524, 11.414], [6.965, 6.523, 7.134], [9.022, 9.946, 10.025], [4.795, 4.786, 9.789], [9.275, 6.276, 11.648], [5.476, 10.496, 8.734], [7.942, 6.774, 9.503], [4.266, 1.364, 6.772], [8.49, 2.088, 7.142], [3.159, 6.142, 6.116], [2.283, 10.496, 5.801], [5.312, 10.485, 10.3], [0.749, 4.469, 11.356], [1.626, 1.864, 10.733], [5.192, 6.159, 10.495], [9.384, 10.019, 6.761], [2.674, 8.983, 6.314], [4.204, 9.258, 6.892], [2.622, 1.268, 6.784], [8.585, 3.684, 6.798], [8.774, 4.814, 7.978], [2.877, 6.382, 7.704], [2.265, 0.574, 9.945], [6.706, 0.15, 6.565], [2.934, 7.616, 5.433], [1.292, 8.655, 7.146], [8.366, 1.215, 13.633], [8.154, 0.487, 7.292], [1.854, 2.555, 6.206], [8.455, 8.788, 10.992], [3.165, 4.654, 9.633], [6.989, 3.152, 12.544], [5.239, 3.51, 10.647], [9.471, 7.399, 7.364], [8.499, 4.861, 15.934], [7.084, 4.106, 6.207], [6.804, 7.106, 12.028], [9.674, 0.779, 12.713], [6.255, 1.091, 11.001], [3.462, 7.834, 10.776], [10.009, 3.853, 5.952], [5.543, 4.683, 8.354], [1.34, 6.705, 9.598], [0.3, 5.691, 13.71], [8.091, 7.205, 11.053], [8.499, 3.648, 14.747], [1.898, 7.911, 10.608], [2.164, 1.002, 8.344], [5.726, 2.45, 11.761], [2.068, 5.464, 8.767], [10.451, 2.272, 12.678], [3.766, 0.463, 10.557], [2.405, 8.626, 14.811], [8.352, 6.4, 7.997], [6.032, 5.204, 6.881], [10.206, 9.215, 9.138], [9.379, 3.331, 22.923], [1.873, 10.192, 22.304], [0.83, 0.458, 18.553], [3.372, 8.583, 20.76], [8.052, 0.602, 17.305], [3.178, 5.891, 17.642], [3.316, 8.592, 22.752], [0.12, 6.024, 18.734], [7.755, 4.314, 20.929], [0.348, 8.074, 17.772], [9.957, 8.675, 24.567], [5.934, 3.761, 21.577], [1.904, 1.597, 24.229], [3.084, 1.555, 22.566], [3.428, 7.472, 16.17], [4.996, 5.728, 21.688], [9.719, 1.488, 17.86], [4.133, 3.374, 22.719], [8.69, 1.412, 22.718], [7.785, 9.573, 18.636], [1.16, 6.843, 16.346], [6.814, 4.748, 23.463], [5.886, 10.432, 21.686], [4.816, 5.892, 15.639], [9.77, 7.025, 22.682], [7.216, 7.738, 24.494], [5.941, 6.612, 23.542], [6.968, 6.08, 19.283], [9.884, 10.167, 22.428], [1.508, 3.547, 22.429], [1.984, 8.643, 24.383], [6.761, 1.892, 21.925], [10.213, 1.804, 21.243], [0.63, 6.918, 24.142], [1.727, 6.807, 22.444], [2.238, 1.753, 20.675], [5.863, 7.23, 20.473], [2.226, 5.151, 20.687], [1.896, 5.022, 24.452], [1.511, 4.938, 17.279], [9.712, 3.215, 18.978], [6.234, 2.41, 14.957], [3.725, 2.308, 18.93], [4.628, 0.713, 20.316], [8.723, 5.235, 22.684], [2.179, 3.971, 15.739], [0.863, 3.35, 20.436], [4.603, 1.997, 12.79], [0.845, 6.585, 20.621], [3.027, 5.168, 22.743], [0.516, 3.38, 24.123], [4.83, 7.466, 18.836], [8.386, 8.535, 23.089], [9.899, 1.415, 24.411], [0.506, 0.044, 20.518], [10.042, 5.095, 20.973], [9.111, 0.149, 19.683], [7.383, 10.328, 23.087], [4.019, 9.391, 18.971], [9.92, 5.206, 24.464], [6.933, 9.081, 20.508], [5.4, 8.383, 22.305], [7.456, 6.899, 22.055], [5.839, 9.77, 18.252], [3.945, 6.758, 23.804], [4.311, 0.016, 22.99], [3.507, 0.606, 17.914], [8.865, 8.048, 18.082], [8.647, 4.986, 19.169], [5.053, 3.609, 19.823], [4.526, 3.072, 17.269], [0.691, 10.265, 24.017], [0.087, 9.28, 16.263], [1.874, 0.178, 16.379], [3.387, 0.988, 15.089], [4.596, 7.615, 12.975], [2.558, 8.707, 17.669], [0.4, 3.48, 14.644], [5.628, 0.544, 16.3], [10.496, 10.071, 13.364], [5.034, 8.585, 15.641], [1.935, 3.374, 18.675], [0.238, 1.789, 16.204], [0.413, 8.062, 14.406], [3.644, 9.996, 13.181], [6.144, 7.095, 14.408], [7.988, 6.222, 15.287], [7.685, 4.51, 17.338], [5.282, 5.102, 17.733], [0.596, 8.484, 19.934], [3.954, 2.988, 14.685]]}, "structure_after_r2SCAN": {"cell_angstrom": [10.5, 10.5, 30.0], "elements": "O O Si Si Si O O O Si O O Si O O Si O Si O Si Si O O O O O Si O Si O O O O Si O Si Si O O Si O O O O Si O O O O O O Si O O Si O O O O O O Si O Si O Si Si O O O Si Si O O O O O O O Hf O O Hf O Hf O Hf Hf O Hf O Hf Hf O O Hf O O O Hf O O O O O O Hf O O Hf O O Hf O O Hf O Hf O Hf O Hf Hf Hf O Hf O Hf O O O Hf O O O O O O O O O Hf O O Hf O Gd O O O Gd Sr O O O O Gd Sr Gd O O Gd O Gd", "tags": "1110001110011001101110100001111000000010001001111010111100111110101110002211112111212211122112112221222112211121111121111221221112121211221111121111111111111111111", "positions_angstrom": [[5.585, 9.068, 10.996], [9.446, 0.609, 11.073], [0.3, 5.89, 12.1], [5.177, 0.056, 7.171], [10.236, 8.836, 7.557], [8.065, 0.122, 8.87], [2.282, 3.258, 13.056], [1.73, 9.579, 10.377], [7.573, 2.672, 13.935], [1.141, 4.42, 7.951], [4.697, 5.555, 5.991], [1.3, 2.986, 11.822], [10.187, 4.755, 16.363], [2.021, 5.082, 5.586], [1.091, 3.98, 6.384], [1.135, 7.371, 11.949], [5.046, 7.512, 11.415], [6.965, 6.523, 7.134], [9.032, 9.96, 10.018], [4.804, 4.781, 9.788], [9.309, 6.306, 11.641], [5.476, 10.496, 8.734], [7.95, 6.785, 9.5], [4.266, 1.364, 6.772], [8.49, 2.088, 7.142], [3.159, 6.142, 6.116], [2.283, 10.496, 5.801], [5.334, 10.495, 10.301], [0.762, 4.487, 11.33], [1.648, 1.874, 10.696], [5.221, 6.138, 10.515], [9.384, 10.019, 6.761], [2.674, 8.983, 6.314], [4.204, 9.258, 6.892], [2.622, 1.268, 6.784], [8.585, 3.684, 6.798], [8.774, 4.814, 7.978], [2.877, 6.382, 7.704], [2.293, 0.577, 9.937], [6.706, 0.15, 6.565], [2.934, 7.616, 5.433], [1.292, 8.655, 7.146], [8.404, 1.281, 13.606], [8.154, 0.487, 7.292], [1.854, 2.555, 6.206], [8.466, 8.805, 10.989], [3.171, 4.662, 9.635], [7.075, 3.208, 12.472], [5.244, 3.491, 10.626], [9.471, 7.399, 7.364], [8.632, 4.926, 15.895], [7.084, 4.106, 6.207], [6.832, 7.121, 12.023], [9.701, 0.816, 12.681], [6.321, 1.095, 10.957], [3.491, 7.814, 10.743], [10.009, 3.853, 5.952], [5.543, 4.683, 8.354], [1.341, 6.709, 9.589], [0.363, 5.71, 13.693], [8.115, 7.219, 11.044], [8.606, 3.744, 14.681], [1.927, 7.917, 10.587], [2.164, 1.002, 8.344], [5.813, 2.458, 11.718], [2.068, 5.464, 8.767], [10.524, 2.272, 12.646], [3.792, 0.488, 10.565], [2.457, 8.723, 14.784], [8.352, 6.4, 7.997], [6.032, 5.204, 6.881], [10.206, 9.215, 9.138], [9.55, 3.366, 22.843], [2.045, 10.227, 22.224], [1.004, 0.536, 18.546], [3.486, 8.666, 20.701], [8.187, 0.649, 17.278], [3.287, 5.968, 17.577], [3.487, 8.627, 22.673], [0.274, 6.062, 18.694], [7.916, 4.36, 20.861], [0.487, 8.107, 17.744], [10.129, 8.711, 24.488], [6.115, 3.783, 21.526], [2.075, 1.632, 24.149], [3.256, 1.591, 22.486], [3.49, 7.519, 16.091], [5.191, 5.766, 21.628], [9.861, 1.508, 17.851], [4.304, 3.409, 22.639], [8.862, 1.448, 22.639], [7.931, 9.606, 18.567], [1.284, 6.894, 16.308], [6.986, 4.783, 23.384], [6.059, 10.468, 21.628], [4.928, 5.981, 15.6], [9.941, 7.061, 22.602], [7.388, 7.774, 24.414], [6.112, 6.647, 23.463], [7.167, 6.123, 19.232], [10.056, 10.202, 22.348], [1.68, 3.583, 22.35], [2.156, 8.679, 24.303], [6.937, 1.924, 21.846], [10.413, 1.824, 21.184], [0.802, 6.953, 24.063], [1.899, 6.842, 22.364], [2.452, 1.83, 20.613], [6.088, 7.255, 20.426], [2.388, 5.186, 20.628], [2.068, 5.058, 24.372], [1.638, 4.989, 17.241], [9.871, 3.246, 18.937], [6.342, 2.56, 14.936], [3.875, 2.344, 18.893], [4.832, 0.734, 20.244], [8.895, 5.27, 22.604], [2.292, 4.062, 15.69], [1.03, 3.38, 20.376], [4.736, 1.983, 12.784], [1.005, 6.613, 20.57], [3.199, 5.203, 22.664], [0.687, 3.415, 24.044], [4.972, 7.473, 18.855], [8.558, 8.57, 23.009], [10.071, 1.45, 24.331], [0.663, 0.05, 20.464], [10.208, 5.126, 20.909], [9.274, 0.162, 19.624], [7.555, 10.364, 23.007], [4.181, 9.403, 18.908], [10.092, 5.241, 24.384], [7.102, 9.127, 20.442], [5.572, 8.418, 22.226], [7.64, 6.945, 21.995], [5.995, 9.732, 18.158], [4.117, 6.794, 23.724], [4.483, 0.051, 22.911], [3.678, 0.634, 17.89], [9.008, 8.073, 18.06], [8.829, 5.014, 19.1], [5.205, 3.623, 19.798], [4.647, 3.128, 17.246], [0.863, 10.3, 23.937], [0.17, 9.324, 16.28], [2.015, 0.224, 16.344], [3.524, 1.088, 15.071], [4.598, 7.574, 12.978], [2.698, 8.73, 17.628], [0.503, 3.499, 14.604], [5.748, 0.679, 16.302], [10.468, 10.085, 13.349], [5.064, 8.692, 15.581], [2.095, 3.434, 18.625], [0.358, 1.836, 16.205], [0.448, 8.097, 14.373], [3.813, 10.036, 13.202], [6.253, 7.206, 14.398], [8.138, 6.315, 15.284], [7.831, 4.542, 17.294], [5.414, 5.177, 17.717], [0.743, 8.509, 19.89], [4.072, 3.105, 14.622]]}, "run_times": ["melt and quench of 2 cells with the learned potential PET-MAD, 64 runs (163 atoms): 2,127 to 6,183 s each on 4 vCPUs (AMD EPYC, Intel Xeon).", "r²SCAN relaxation in VASP, 128 runs (163 atoms): 764 to 6,133 s each on 16 vCPUs (AMD EPYC, Intel Xeon).", "HSE06 single point in VASP, 4 runs (163 atoms): 1,410 to 1,821 s each on 16 vCPUs (AMD EPYC, Intel Xeon)."]}